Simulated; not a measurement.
{"material": "amorphous SiO₂/largely crystalline HfO₂ with an oxide layer of Pm, at 10.9×10¹⁴ cations/cm²", "family": "thinner and thicker dipole layers between amorphous silica and largely crystalline hafnia", "design": {"dopant": "Pm", "codopant": null, "share": 50, "cations": 12}, "added_cations_1e14_per_cm2": {"Pm": 10.88}, "method": "Learned potentials made this structure. NEP89 quenched the two films, and PET-MAD relaxed them, and then, with every mass set to 25 u, melted the middle of the stack at 5000 K, held it at 3200 K for 4.5 ps, cooled it to 1400 K in 9 ps and then to 100 K, and relaxed it. r²SCAN in our DFT code at 500 eV (PAW, Γ point, dipole correction) then relaxed it for up to 12 steps, towards 0.12 eV/Å. Atoms tagged 0 stayed where the potentials put them, and those tagged 2 moved as one body. The undoped stacks' and crystalline oxides' values were calculated beforehand in our DFT code, with the same PAW files. A threshold shift is the vacuum step of a blank, which is the same stack with a layer of HfO₂, less this stack's. The learned potential is poor for open 4f shells, so it melted La in place of Pm, and only the DFT relaxation tells the two apart. There Pm is trivalent, with its 4f electrons held in the core, so their levels are left out of the gap. The blank's layer has as many cations as this one. What HSE06 adds to the blank is taken from a blank with eight. No cell was tested for whether bonds still join the silica to the hafnia.", "check_against_measurements": "At this dose the method failed its check. With La, Al and Y, mean shifts from the blank were 0.37 V off, where predicting no shift gives 0.29, though the three came out in the measured order. From the stack with no layer, which wasn't the check's zero, they were 0.20 V off. The measured values were interpolated or scaled from other doses, and the other elements and quantities are unchecked at this one. No measured shift was compared for Pm.", "limits": "There is no silicon channel, gate metal or fixed charge, and the layer was put at the interface by hand. The potentials have no explicit long-range electrostatics. PET-MAD's energies favour large dipoles more than r²SCAN's do, so it probably exaggerates differences between layers. The slab's free faces can set its gap. The melt's height is fixed by an assumed volume for each oxide, which the added thickness mostly repeats.", "note": "This is one small glass. Its step scatters from glass to glass by 0.6 to 1.2 V, depending on the layer, so only the mean of many is a prediction. A state's shares are as our DFT code divides it among the atoms, and another division would give other shares.", "caution": "Some of these results are doubtful; see the notes after them.", "zero_of_the_shifts": "The blank only adds HfO₂ to HfO₂, which should shift nothing, yet its vacuum step lies 0.41 ± 0.05 V from that of the stack with no layer, for an unknown cause. So the zero of these shifts is unsure by about that much, and those from the blank were mostly more negative than the measured ones.", "threshold_shift_of_all_cells_V": {"mean": -0.833, "standard_error": 0.078, "cells": 128, "mean_from_the_stack_with_no_layer": -0.423}, "r2SCAN": {"vacuum_step_hafnia_less_silica_eV": -0.42, "slab_gap_eV": 3.785, "highest_filled_state_shares": {"O": 0.94, "Si": 0.0, "Hf": 0.01, "Pm": 0.05}, "lowest_empty_state_shares": {"O": 0.69, "Si": 0.16, "Hf": 0.01, "Pm": 0.14}, "threshold_shift_V": -0.979, "largest_force_left_eV_per_angstrom": 0.102, "dopants": {"Pm": {"effective_coordination_number": 4.83, "oxygen_bond_angstrom": 2.324, "share_of_its_oxygens_on_Si": 0.26, "share_of_its_oxygens_on_Hf": 0.42}}, "Si_O_Si_bridges": 45, "oxygens_on_one_Si": 6, "O_O_bonds": 0}, "structure_from_the_learned_potentials": {"cell_angstrom": [10.5, 10.5, 31.0], "elements": "O Si O O O Si Si Si Si O O Si O O Si O O Si O O O Si O O O O O Si Si Si O O O O O Si O Si O Si O O O Si Si O O O Si Si O O Si O Si O O O O O O Si O O Si O O O O O O Si Hf O O Hf O Hf O Hf O O Hf O Hf O O O O O Hf Hf Hf O O Hf O O O Hf O Hf O Hf O O O O Hf Hf Hf Hf O Hf O O O Hf O O O O O Hf O Hf O O O O Hf O O O O Hf O O O O O Hf O O Pm O Pm O Pm O O O Pm O O Pm O Pm Pm Pm Pm O Pm Pm Pm O O O O O O O O O", "tags": "000101101000011110101101111000110100010111000001100111101000011001010111222211211122221111112221221122221111221112222112212122111112211121222211111111111111111111111111111111", "positions_angstrom": [[9.705, 2.914, 5.397], [5.353, 4.503, 6.808], [2.316, 9.972, 5.922], [5.983, 3.677, 10.724], [0.91, 6.389, 7.738], [2.196, 4.595, 11.353], [5.088, 9.13, 11.326], [0.956, 6.766, 6.138], [2.386, 8.531, 10.942], [6.154, 0.969, 8.003], [7.594, 1.298, 5.835], [10.492, 2.656, 8.547], [0.578, 3.699, 7.452], [7.982, 8.488, 10.362], [4.696, 2.758, 11.078], [2.092, 4.92, 9.747], [1.881, 8.759, 12.521], [9.18, 1.547, 6.174], [5.513, 9.966, 10.034], [6.654, 5.392, 6.428], [9.366, 2.009, 12.079], [1.643, 10.035, 13.636], [1.204, 1.643, 8.925], [0.244, 0.16, 13.101], [8.28, 10.265, 12.228], [5.059, 2.003, 12.477], [1.133, 2.474, 16.648], [7.882, 5.614, 7.434], [3.874, 9.891, 6.458], [2.011, 6.292, 8.923], [2.378, 5.853, 12.31], [6.614, 6.21, 10.189], [5.508, 2.968, 6.291], [5.38, 0.761, 14.614], [10.183, 0.298, 5.824], [0.75, 9.684, 6.387], [4.953, 0.424, 5.756], [8.068, 6.979, 9.743], [9.308, 1.839, 7.772], [4.362, 0.811, 13.398], [10.249, 0.046, 10.426], [3.376, 3.538, 11.486], [0.666, 5.363, 5.315], [6.073, 1.426, 6.438], [3.725, 6.947, 6.621], [9.153, 5.271, 6.589], [5.13, 4.514, 8.429], [7.451, 7.723, 16.281], [9.726, 3.492, 11.458], [10.303, 4.247, 6.13], [4.221, 5.457, 6.163], [9.809, 3.279, 9.859], [0.993, 0.086, 9.347], [5.31, 5.896, 14.762], [6.326, 4.745, 9.543], [3.804, 10.355, 8.022], [8.732, 4.412, 12.282], [2.442, 7.147, 5.685], [4.506, 8.368, 6.383], [0.769, 9.697, 8.02], [0.193, 8.203, 5.921], [7.841, 8.707, 11.953], [6.251, 8.482, 12.235], [7.91, 7.113, 8.084], [4.909, 0.551, 8.972], [2.225, 9.98, 10.228], [7.689, 4.542, 8.655], [4.348, 1.774, 9.852], [3.37, 6.848, 8.217], [3.935, 8.041, 10.997], [9.377, 6.32, 10.337], [9.717, 0.448, 11.89], [0.858, 6.625, 25.246], [0.849, 2.623, 23.678], [0.857, 5.148, 23.862], [4.355, 1.371, 25.259], [0.74, 0.736, 20.095], [2.603, 10.293, 20.166], [2.607, 5.474, 25.678], [0.804, 2.217, 21.596], [2.616, 3.764, 21.998], [7.919, 1.029, 19.887], [6.105, 4.034, 24.152], [6.107, 0.223, 25.685], [0.854, 1.368, 25.258], [7.853, 10.402, 23.864], [4.211, 1.132, 19.871], [9.579, 3.729, 21.976], [2.638, 9.046, 21.992], [9.641, 8.749, 21.753], [6.045, 5.035, 20.308], [4.312, 2.384, 21.57], [7.856, 6.624, 25.249], [4.352, 7.872, 23.671], [0.855, 10.403, 23.857], [9.655, 4.655, 20.07], [2.604, 2.665, 25.633], [7.851, 2.624, 23.673], [2.59, 1.218, 21.758], [9.449, 10.272, 20.16], [6.108, 7.914, 25.626], [7.855, 1.373, 25.257], [4.356, 10.399, 23.87], [2.605, 4.032, 24.157], [4.385, 3.744, 20.051], [7.631, 8.921, 19.904], [9.964, 5.698, 14.564], [6.064, 9.053, 21.996], [6.105, 9.286, 24.154], [9.604, 9.289, 24.143], [6.002, 10.42, 20.011], [2.568, 4.998, 20.288], [1.453, 9.445, 15.099], [4.356, 6.619, 25.254], [2.599, 7.917, 25.624], [9.598, 2.668, 25.635], [7.851, 7.874, 23.664], [1.065, 7.684, 21.498], [2.695, 6.5, 21.768], [9.606, 5.479, 25.676], [4.355, 5.148, 23.863], [4.384, 9.055, 19.935], [9.606, 7.919, 25.614], [4.356, 7.691, 21.455], [4.352, 2.62, 23.673], [2.604, 9.285, 24.149], [6.066, 6.531, 21.681], [0.23, 7.101, 17.266], [0.639, 6.03, 20.392], [6.056, 1.236, 21.621], [7.685, 7.782, 21.575], [9.607, 0.224, 25.674], [6.106, 5.473, 25.677], [4.296, 6.266, 19.856], [1.424, 8.591, 19.784], [7.815, 2.322, 21.578], [2.601, 0.222, 25.677], [6.083, 0.391, 18.081], [7.855, 5.151, 23.861], [0.858, 7.873, 23.66], [6.102, 2.665, 25.628], [9.604, 4.036, 24.158], [6.094, 3.759, 22.04], [0.916, 3.474, 20.015], [8.72, 7.329, 18.118], [4.363, 10.029, 12.431], [7.621, 6.099, 14.615], [9.363, 4.691, 18.107], [10.409, 6.355, 12.495], [8.599, 7.762, 12.969], [2.543, 6.195, 15.793], [8.299, 1.218, 15.799], [6.109, 9.639, 16.276], [2.402, 0.044, 18.066], [1.587, 7.416, 10.101], [2.132, 8.301, 17.339], [9.669, 9.775, 18.231], [3.63, 7.091, 14.122], [7.242, 2.998, 17.611], [7.469, 2.29, 14.039], [4.596, 5.62, 17.118], [8.384, 6.256, 20.466], [0.655, 4.919, 16.464], [0.004, 0.599, 16.543], [3.173, 2.344, 17.913], [6.537, 5.345, 18.386], [5.027, 3.301, 17.041], [2.58, 4.767, 18.239], [7.722, 3.637, 20.031], [9.516, 1.155, 21.849], [7.51, 3.907, 15.447], [4.275, 8.286, 16.235], [0.773, 3.932, 11.841], [2.744, 0.775, 13.685]]}, "structure_after_r2SCAN": {"cell_angstrom": [10.5, 10.5, 31.0], "elements": "O Si O O O Si Si Si Si O O Si O O Si O O Si O O O Si O O O O O Si Si Si O O O O O Si O Si O Si O O O Si Si O O O Si Si O O Si O Si O O O O O O Si O O Si O O O O O O Si Hf O O Hf O Hf O Hf O O Hf O Hf O O O O O Hf Hf Hf O O Hf O O O Hf O Hf O Hf O O O O Hf Hf Hf Hf O Hf O O O Hf O O O O O Hf O Hf O O O O Hf O O O O Hf O O O O O Hf O O Pm O Pm O Pm O O O Pm O O Pm O Pm Pm Pm Pm O Pm Pm Pm O O O O O O O O O", "tags": "000101101000011110101101111000110100010111000001100111101000011001010111222211211122221111112221221122221111221112222112212122111112211121222211111111111111111111111111111111", "positions_angstrom": [[9.705, 2.914, 5.397], [5.353, 4.503, 6.808], [2.316, 9.972, 5.922], [5.962, 3.696, 10.722], [0.91, 6.389, 7.738], [2.14, 4.577, 11.32], [5.116, 9.145, 11.232], [0.956, 6.766, 6.138], [2.42, 8.521, 10.933], [6.154, 0.969, 8.003], [7.594, 1.298, 5.835], [10.492, 2.656, 8.547], [0.578, 3.699, 7.452], [7.996, 8.456, 10.41], [4.686, 2.777, 11.105], [2.069, 4.899, 9.708], [1.97, 8.731, 12.52], [9.18, 1.547, 6.174], [5.578, 9.882, 9.896], [6.654, 5.392, 6.428], [9.28, 1.962, 12.003], [1.715, 10.029, 13.582], [1.204, 1.643, 8.925], [0.471, 0.31, 12.886], [8.437, 10.131, 12.328], [5.065, 2.082, 12.527], [0.987, 2.432, 16.31], [7.882, 5.614, 7.434], [3.874, 9.891, 6.458], [2.011, 6.292, 8.923], [2.268, 5.866, 12.241], [6.611, 6.222, 10.169], [5.508, 2.968, 6.291], [5.659, 0.523, 14.313], [10.183, 0.298, 5.824], [0.75, 9.684, 6.387], [4.953, 0.424, 5.756], [8.082, 6.971, 9.741], [9.308, 1.839, 7.772], [4.451, 0.747, 13.314], [10.198, 0.022, 10.343], [3.343, 3.545, 11.46], [0.666, 5.363, 5.315], [6.073, 1.426, 6.438], [3.725, 6.947, 6.621], [9.153, 5.271, 6.589], [5.13, 4.514, 8.429], [7.538, 7.517, 16.068], [9.669, 3.464, 11.422], [10.303, 4.247, 6.13], [4.221, 5.457, 6.163], [9.778, 3.274, 9.827], [0.993, 0.081, 9.342], [5.412, 5.685, 14.438], [6.326, 4.749, 9.545], [3.804, 10.355, 8.022], [8.665, 4.407, 12.18], [2.442, 7.147, 5.685], [4.506, 8.368, 6.383], [0.769, 9.697, 8.02], [0.193, 8.203, 5.921], [7.852, 8.619, 12.01], [6.233, 8.588, 12.253], [7.91, 7.113, 8.084], [4.909, 0.551, 8.972], [2.216, 9.97, 10.222], [7.689, 4.542, 8.655], [4.375, 1.742, 9.901], [3.37, 6.848, 8.217], [3.975, 8.012, 10.979], [9.4, 6.295, 10.282], [9.768, 0.425, 11.836], [0.695, 6.462, 24.717], [0.687, 2.46, 23.149], [0.695, 4.985, 23.334], [4.193, 1.208, 24.73], [0.552, 0.564, 19.639], [2.41, 10.125, 19.677], [2.444, 5.312, 25.15], [0.627, 2.079, 21.08], [2.448, 3.607, 21.471], [7.72, 0.912, 19.38], [5.942, 3.871, 23.623], [5.945, 0.06, 25.156], [0.691, 1.205, 24.729], [7.691, 10.239, 23.335], [4.027, 0.933, 19.378], [9.419, 3.594, 21.454], [2.489, 8.889, 21.478], [9.494, 8.594, 21.244], [5.847, 4.834, 19.75], [4.133, 2.193, 21.059], [7.693, 6.461, 24.72], [4.19, 7.709, 23.142], [0.693, 10.24, 23.328], [9.492, 4.517, 19.51], [2.442, 2.502, 25.104], [7.688, 2.462, 23.144], [2.409, 1.062, 21.262], [9.23, 10.149, 19.745], [5.945, 7.751, 25.097], [7.692, 1.21, 24.728], [4.194, 10.236, 23.341], [2.443, 3.87, 23.628], [4.211, 3.527, 19.525], [7.48, 8.787, 19.416], [9.965, 5.454, 14.368], [5.887, 8.886, 21.459], [5.943, 9.123, 23.625], [9.442, 9.126, 23.614], [5.82, 10.235, 19.538], [2.408, 4.844, 19.786], [1.242, 9.461, 14.981], [4.194, 6.456, 24.725], [2.437, 7.754, 25.095], [9.435, 2.506, 25.106], [7.689, 7.711, 23.135], [0.929, 7.52, 20.978], [2.557, 6.338, 21.26], [9.444, 5.316, 25.148], [4.192, 4.985, 23.334], [4.214, 8.864, 19.379], [9.443, 7.757, 25.085], [4.207, 7.516, 20.917], [4.19, 2.458, 23.144], [2.442, 9.122, 23.62], [5.929, 6.364, 21.106], [0.415, 7.104, 16.79], [0.495, 5.862, 19.912], [5.886, 1.076, 21.117], [7.528, 7.605, 21.043], [9.444, 0.062, 25.145], [5.943, 5.31, 25.148], [4.144, 6.074, 19.339], [1.359, 8.37, 19.258], [7.644, 2.202, 21.057], [2.438, 0.06, 25.148], [5.939, 0.225, 17.61], [7.692, 4.989, 23.332], [0.695, 7.711, 23.131], [5.94, 2.502, 25.099], [9.441, 3.873, 23.629], [5.951, 3.604, 21.49], [0.757, 3.305, 19.471], [8.97, 7.31, 17.752], [4.306, 10.196, 12.109], [7.701, 5.766, 14.647], [9.388, 4.877, 17.586], [10.345, 6.261, 12.424], [8.506, 7.549, 12.969], [2.67, 6.172, 15.432], [8.214, 0.874, 15.574], [6.301, 9.434, 15.889], [2.15, -0.07, 17.597], [1.604, 7.424, 10.085], [2.295, 8.216, 16.83], [9.534, 9.62, 17.861], [3.837, 6.989, 13.788], [6.884, 2.539, 17.238], [7.484, 2.013, 13.848], [4.491, 5.081, 16.524], [8.288, 6.153, 19.897], [0.723, 4.89, 16.159], [-0.037, 0.47, 16.322], [2.902, 2.176, 17.54], [6.291, 4.889, 17.822], [4.733, 2.854, 16.489], [2.492, 4.549, 17.747], [7.622, 3.472, 19.46], [9.324, 1.025, 21.372], [7.392, 3.584, 15.261], [4.283, 8.506, 15.428], [0.722, 3.897, 11.795], [2.896, 0.668, 13.798]]}, "notes_on_the_results": {"known_limit": "Where our DFT code holds a lanthanide's 4f shell in the core, it uses pslibrary's PAW files with an added f projector. That projector was set by agreement with VASP, so a repeat in VASP isn't wholly independent. "}, "run_times": ["melt and quench of 2 cells with the learned potential PET-MAD, 64 runs (174 atoms): 4,081 to 6,000 s each on 4 vCPUs (AMD EPYC).", "r²SCAN relaxation in our DFT code, 128 runs (174 atoms): 169 to 997 s each on 16 vCPUs (AMD EPYC, Intel Xeon).", "HSE06 single point in our DFT code, 4 runs (174 atoms): 548 to 1,548 s each on 16 vCPUs (AMD EPYC, Intel Xeon)."]}